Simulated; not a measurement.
{"formula": "MgTaRu2", "space_group": "P4/mmm", "property": "electric field gradients and quadrupole couplings", "method": {"name": "r²SCAN", "program": "dft", "known_error": "In our tests on 74 crystals, 83 quadrupole couplings of various elements lay typically 10% from the measured ones, and within 25% four times in five, though small ones can be far off."}, "notes": ["The gradients are for atoms at rest. Vzz is the tensor's principal value of largest size. A coupling is the size of eQVzz/h, for the isotope's tabulated quadrupole moment Q (Stone, IAEA, INDC(NDS)-0833, 2021).", "Spin–orbit coupling is left out, which can move the gradients at and beside Ta. In our tests it moved some heavy elements' by next to nothing, and Bi's in Bi₂Se₃ by over half."], "caution": "Some of these results are doubtful; see the notes after them.", "structure": {"cell": {"a": 3.129, "c": 6.252}, "sites": [["Mg", "1a", 0, 0, 0], ["Ta", "1b", 0, 0, 0.5], ["Ru", "2h", 0.5, 0.5, 0.26]], "relaxed_in": "r²SCAN", "starting_structure": "a calculated one from the Open Quantum Materials Database"}, "values": {"sites": {"Mg": {"Vzz_1e21_V_per_m2": 0.14, "asymmetry": 0.0, "Vzz_axis": "along c", "isotope": "25Mg", "quadrupole_coupling_size_MHz": 0.658, "highest_NQR_line_MHz": 0.197}, "Ta": {"Vzz_1e21_V_per_m2": 5.75, "asymmetry": 0.0, "isotope": "181Ta", "quadrupole_coupling_size_MHz": 440, "highest_NQR_line_MHz": 94.4}, "Ru": {"Vzz_1e21_V_per_m2": -2.94, "asymmetry": 0.0, "isotope": "101Ru", "quadrupole_coupling_size_MHz": 32.6, "highest_NQR_line_MHz": 9.79}}}, "ground_state": {"method": "r²SCAN", "program": "dft", "energy_above_hull_meV_per_atom": 0, "magnetic_order": "none"}, "notes_on_the_results": {"notes": ["At Ta and Ru, a coarser mesh of k-points may change the gradient by up to a quarter, or by 0.04 × 10²¹ V/m² where it is small."]}, "run_times": {"this_property": ["r²SCAN single point with electric field gradients (4 atoms, 16,250 k-points): 13 s on 16 vCPUs (AMD EPYC).", "r²SCAN single point with electric field gradients (4 atoms, 6,084 k-points): 25 s on 4 vCPUs (Intel Xeon).", "Together these used 5.1 vCPU-minutes."]}}